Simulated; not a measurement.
{"formula": "La2MnAlS6", "space_group": "P2_1/c", "property": "orbital make-up of the electronic states", "method": {"name": "r²SCAN, with Löwdin's projections of the states", "program": "our DFT code", "known_error": "In our tests on 61 crystals, our DFT code and VASP agreed within 0.05 eV on a centre and 1 point on a share nine times in ten, but another choice of orbitals often changes a share by 10 to 60% of itself, and typically moves a centre by 0.1 eV, or by 0.3 for an early metal's d and 0.7 for a metal's p."}, "notes": ["Our DFT code projects the states on free atoms' orbitals, made orthogonal by Löwdin's method, and our own script averages over energy, so counts and shares are approximate.", "A shell's centre is the mean energy of the middle 80% of its filled states, over all its element's atoms, and its marks are the means around their 10% and 90% points. Its count includes its share of the bonds, so a formally empty shell has one too.", "Energies are from the valence-band top, and states are counted down to −12 eV, or −17 for La 5d, Al 3p and S 3p. A shell may have gaps between its marks, so its centre is a mean and needn't be a level. Weight in a distant band can pull a mark far out, and the centre too.", "The shares of the highest filled and the lowest empty state are means over any states that are degenerate with them. Those within 0.3 eV can differ, since a flatter band nearby can outweigh that state.", "The rest of the states lies in shells that aren't named, such as most elements' outer s, or in no orbital, as between the atoms. Most metals' empty p shells aren't projected on, so their neighbours' counts and shares take in part of that weight.", "The d shell of La is wide enough to take in part of the neighbours' states, so its weight in the filled states can be too high.", "The f shell of La is empty in the free atom, so its count is mixed in from other states, and its weight in the filled states depends much on the projection.", "The remaining notes are on the crystal's structure and ground state.", "r²SCAN can choose the wrong magnetic order, or give one to a crystal that really has none."], "caution": "The crystal's structure or ground state is in some doubt; see the notes after the results.", "structure": {"cell": {"a": 6.356, "b": 7.217, "c": 11.149, "beta": 124.33}, "sites": [["La", "4e", 0.2878, 0.1052, 0.7508], ["Mn", "2a", 0, 0, 0], ["Al", "2d", 0.5, 0, 0.5], ["S", "4e", 0.1478, 0.009, 0.2477], ["S", "4e", 0.2437, 0.6711, 0.0461], ["S", "4e", 0.3554, 0.1803, 0.0462]], "relaxed_in": "r²SCAN", "starting_structure": "a calculated one from the Alexandria database"}, "values": {"filled_shells": {"La 5d": {"electrons_per_atom": 1.7, "centre_eV": null, "lower_mark_eV": null, "upper_mark_eV": -1.0}, "La 4f": {"electrons_per_atom": 0.2, "centre_eV": -1.56, "lower_mark_eV": -4.6, "upper_mark_eV": -0.5}, "Mn 3d": {"electrons_per_atom": 5.3, "centre_eV": -3.05, "lower_mark_eV": -4.3, "upper_mark_eV": -1.1}, "Al 3p": {"electrons_per_atom": 1.7, "centre_eV": null, "lower_mark_eV": null, "upper_mark_eV": -2.2}, "S 3p": {"electrons_per_atom": 4.7, "centre_eV": -2.27, "lower_mark_eV": -4.6, "upper_mark_eV": -0.7}}, "shares_within_0.3_eV_of_the_valence_band_top_percent": {"S 3p": 74, "Mn 3d": 15, "La 5d": 4, "La 4f": 1, "Al 3p": 1, "the rest": 4}, "shares_within_0.3_eV_of_the_conduction_band_bottom_percent": {"S 3p": 53, "Mn 3d": 31, "La 5d": 3, "Al 3p": 3, "La 4f": 2, "the rest": 8}, "shares_of_the_highest_filled_state_percent": {"S 3p": 97, "Al 3p": 1, "the rest": 2}, "shares_of_the_lowest_empty_state_percent": {"S 3p": 50, "Mn 3d": 33, "La 5d": 4, "Al 3p": 4, "La 4f": 2, "the rest": 8}}, "ground_state": {"method": "r²SCAN", "program": "our DFT code", "energy_above_hull_meV_per_atom": 52, "magnetic_order": "antiferromagnetic"}, "notes_on_the_results": {"notes": ["Part of La 5d lies far down, among the s bands, which pull its lower mark down to −12.0 eV, and can pull its centre too, which comes out at −3.66 eV, so neither is given as a value.", "Part of Al 3p lies far down, among the s bands, which pull its lower mark down to −13.3 eV, and can pull its centre too, which comes out at −7.26 eV, so neither is given as a value.", "The remaining notes are on the crystal's structure and ground state.", "Without a U, the gap in r²SCAN of a compound with moments on an open d shell can be several times too narrow."]}, "run_times": {"this_property": ["Our DFT code, r²SCAN single point with density of states (40 atoms, 45 k-points, 225-point k-mesh for the density of states, spin-polarised): 7.8 min on 16 vCPUs (AMD EPYC)."]}}